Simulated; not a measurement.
{"formula": "HfTiS6", "space_group": "Pm", "property": "lattice thermal conductivity", "of": {"temperature_K": 600}, "method": {"name": "the phonons' Boltzmann equation with three-phonon, four-phonon and isotope scattering, and wave-like tunnelling between branches, on forces from r²SCAN+rVV10", "program": "The DFT code, phono3py 4.13 and FourPhonon 1.3, with our own scripts for the force constants", "known_error": "In our test of r²SCAN+rVV10 near 300 K on 14 crystals of layers or chains, and none of molecules, it was typically a factor of 1.4 from the measured value, and mostly too high."}, "notes": ["Hf and Ti are ordered here on sites with like surroundings, over which a real sample may mix them at random. The conductivity is the ordered model's. Scattering by disorder is left out, so the disordered alloy's may be several times lower, above all where it mixes unlike masses.", "The conductivity is a mean over directions, for the perfect lattice as it is at 0 K, whether or not that survives to this temperature.", "The force constants were fitted to the forces in 178 randomly displaced supercells, with Born charges found by perturbation theory with r²SCAN.", "Across weak bonds the value is the least sure: in three layered crystals, other random supercells moved it by 11 to 24%, and the ratio of the best direction to the worst by up to 37%.", "The strongest bonds set the cubic forces' share, which says little of a loosely held atom.", "The carriers' medians are weighted by the heat that each mode carries, and that of the free path needn't be the product of the other two. These medians follow whichever modes still carry the heat, so more scattering can raise them.", "The carriers' speed along a direction is only its part that way, and the figures that name no direction are of the mean.", "Branches are counted from the lowest at each wavevector.", "The phonons' mesh has 1,309 wavevectors, and a listed mode's share of the heat is that of all its equivalent wavevectors together. The modes nearest Γ also stand for the longer waves that the mesh misses, so their shares, and those of the lowest frequencies, depend on the mesh. The four-phonon rates are sampled at random, so the lifetime and share of a mode that is scattered mostly that way can be far off.", "Tunnelling between branches is in the conductivity, and is left out of the shares of the heat and of the medians.", "An element's sites are numbered in the order in which the structure lists them.", "Wavevectors q are in the reciprocal axes of the conventional cell.", "The values leave out spin–orbit coupling."], "caution": "Some of these results are doubtful; see the notes after them.", "values": {"conductivity_W_per_m_K": 3.7, "conductivity_by_axis_W_per_m_K": {"a": 3.6, "b": 6.8, "c": 0.82}, "principal_conductivities_W_per_m_K": [0.79, 3.6, 6.8], "isotopically_pure_conductivity_W_per_m_K": 3.7, "conductivity_in_100_nm_grains_W_per_m_K": 2.7, "conductivity_by_axis_within_one_100_nm_grain_W_per_m_K": {"a": 2.7, "b": 4.9, "c": 0.48}, "frequency_below_which_heat_is_carried_in_100_nm_grains_cm-1": {"50%": 67, "90%": 163}, "percent_of_heat_by_the_lowest_three_branches_in_100_nm_grains": 73, "lattice_thermal_diffusivity_mm2_per_s": 1.8, "isochoric_heat_capacity_MJ_per_m3_K": 2.05, "heat_carriers": {"median_free_path_nm": 23, "median_speed_km_per_s": 2.7, "median_lifetime_ps": 8.3, "percent_of_heat_capacity_that_carries_half_the_heat": 1.2}, "heat_carriers_along_the_best_direction": {"median_speed_km_per_s": 2.6, "median_lifetime_ps": 7.1, "percent_of_heat_capacity_that_carries_half_the_heat": 0.86}, "heat_carriers_along_the_worst_direction": {"median_speed_km_per_s": 1.8, "median_lifetime_ps": 33, "percent_of_heat_capacity_that_carries_half_the_heat": 0.05}, "frequency_below_which_heat_is_carried_cm-1": {"50%": 49, "90%": 149}, "percent_of_heat_by_frequency_cm-1": {"0 to 20": 12, "20 to 40": 23, "40 to 60": 23, "60 to 80": 15, "80 to 100": 7, "100 to 120": 6, "120 to 140": 4, "140 to 160": 3, "160 to 180": 3, "180 to 200": 1, "over 200": 5}, "percent_of_heat_by_branch": {"1": 23, "2": 28, "3": 30, "4": 2, "5": 2, "6": 2, "7 to 24": 13}, "modes_that_carry_the_most_heat": [{"branch": 3, "at": "q = (0, 1/17, 0)", "equivalent_wavevectors": 2, "frequency_cm-1": 35, "speed_km_per_s": 6.0, "lifetime_ps": 50, "percent_of_heat": 4.0}, {"branch": 3, "at": "q = (0, 1/17, 1/7)", "equivalent_wavevectors": 4, "frequency_cm-1": 38, "speed_km_per_s": 5.6, "lifetime_ps": 28, "percent_of_heat": 3.3}, {"branch": 3, "at": "q = (1/11, 1/17, 0)", "equivalent_wavevectors": 4, "frequency_cm-1": 42, "speed_km_per_s": 5.1, "lifetime_ps": 26, "percent_of_heat": 2.6}, {"branch": 2, "at": "q = (1/11, 0, 0)", "equivalent_wavevectors": 2, "frequency_cm-1": 17, "speed_km_per_s": 2.7, "lifetime_ps": 130, "percent_of_heat": 2.3}, {"branch": 3, "at": "q = (1/11, 1/17, −1/7)", "equivalent_wavevectors": 4, "frequency_cm-1": 43, "speed_km_per_s": 5.0, "lifetime_ps": 20, "percent_of_heat": 1.7}, {"branch": 2, "at": "q = (0, 1/17, 0)", "equivalent_wavevectors": 2, "frequency_cm-1": 16, "speed_km_per_s": 2.9, "lifetime_ps": 93, "percent_of_heat": 1.7}, {"branch": 1, "at": "q = (0, 1/17, 1/7)", "equivalent_wavevectors": 4, "frequency_cm-1": 18, "speed_km_per_s": 2.6, "lifetime_ps": 60, "percent_of_heat": 1.5}, {"branch": 3, "at": "q = (1/11, 1/17, 1/7)", "equivalent_wavevectors": 4, "frequency_cm-1": 45, "speed_km_per_s": 4.8, "lifetime_ps": 20, "percent_of_heat": 1.5}], "heat_capacity_weighted_anharmonic_linewidth_percent_of_frequency": 5.9, "that_linewidth_without_four_phonon_scattering_percent": 3.8, "cubic_forces_at_classical_thermal_displacements_percent_of_harmonic": 23, "four_phonon_percent_of_heat_carrying_phonons_scattering": 17, "tunnelling_percent_of_conductivity": 6}, "structure": {"cell": {"a": 5.057, "b": 3.504, "c": 8.9, "beta": 97.42}, "sites": [["Hf", "1a", 0, 0, 0], ["Ti", "1b", 0.4307, 0.5, 0.693], ["S", "1a", 0.1906, 0, 0.5274], ["S", "1a", 0.4762, 0, 0.8937], ["S", "1a", 0.5918, 0, 0.525], ["S", "1b", 0.2493, 0.5, 0.1775], ["S", "1b", 0.8384, 0.5, 0.1812], ["S", "1b", 0.952, 0.5, 0.7899]], "relaxed_in": "r²SCAN+rVV10", "starting_structure": "a calculated one from the Open Quantum Materials Database"}, "ground_state": {"method": "r²SCAN+rVV10", "program": "dft", "energy_above_hull_meV_per_atom": 11, "magnetic_order": "none"}, "notes_on_the_results": {"notes": ["The direction of the lowest principal value lies 1° from the normal to a and b.", "The conductivity would be 29% higher without four-phonon scattering, and 4% lower in the relaxation-time approximation.", "Our own correction for the longest sound waves, which phono3py's mesh samples poorly, gives 11% of the conductivity.", "The grains' walls are taken to scatter every phonon. The conductivity in grains includes 0.24 W/(m K) of tunnelling, which was calculated again with the walls' scattering added to the modes' widths. The values by axis within one grain include tunnelling.", "Tunnelling isn't calculated again for the mean values without four-phonon scattering and with one isotope of each element, but is held at 0.23 W/(m K).", "By the fitted force constants, the lowest optical mode at Γ is 75 cm⁻¹, moving the atoms mostly along b, with 100% of its kinetic energy on S (54% on S3 and 46% on S1); and the lowest mode of the waves that double the cell, at q = (0, 0, 1/2), is 20 cm⁻¹, moving the atoms mostly along a, with 45% of its kinetic energy on Hf, 43% on S and 11% on Ti. Under 40 cm⁻¹ the fit can be off by tens of cm⁻¹, and can hide a weak instability. A mode can be low because its atoms are heavy, so these shares needn't show which atom is held most loosely.", "At 600 K its phonons are strongly damped. Heat then also shifts their frequencies, which is left out, and can change the value by a third or more.", "A separate calculation of its harmonic spectrum, by frozen waves, found no imaginary mode at its own wavevectors.", "The remaining notes are on the crystal's structure and ground state.", "At its size, the gap in r²SCAN+rVV10 is typically 20 to 40% too narrow, by our tests, and can be under half the real one."]}, "run_times": {"this_property": ["Drawing of randomly displaced supercells: 1 s on 4 vCPUs (Intel Xeon).", "r²SCAN+rVV10 single point, 120 runs: from 6 s (24 atoms, 20 k-points) to 19 s (40 atoms, 3×3×3 k-mesh) on 16 vCPUs, summing to 20 min.", "r²SCAN+rVV10 single point, 62 runs: from 13 s (24 atoms, 12 k-points) to 25 s (32 atoms, 2×2×2 k-mesh) on 4 vCPUs (AMD EPYC), summing to 18 min.", "r²SCAN DFPT permittivity and Born charges with their ground state (8 atoms, 150 k-points, 702-point k-mesh for the density and further k-points of its own for the field's response): 65 s on 16 vCPUs (AMD EPYC).", "phono3py and FourPhonon, phonon Boltzmann transport with three-phonon scattering and randomly sampled four-phonon processes, after a fit of force constants to given forces (8 atoms, 1,309 three-phonon q-points): 6.2 min on 16 vCPUs (AMD EPYC).", "Together these used 8.5 vCPU-hours."]}}